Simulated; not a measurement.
{"formula": "Cu2GeS3", "space_group": "Fdd2", "property": "relaxed structure and formation energy", "method": {"name": "r²SCAN", "program": "dft", "known_error": "On compounds other than oxides and halides in our tests, it missed measured formation enthalpies by 0.06 eV per atom and volumes by 1.6% on average. Its competing phases and elements may have used any of our builds. Put on one zero, their energies agreed within 0.13 meV per atom in nine of ten, but about one magnetic run in fifty ended in another state."}, "notes": ["A learned potential took the relaxation's first steps, and DFT finished it. No distortion of lower symmetry was looked for, except any that an order of spins or orbitals brings, so the crystal may be unstable against one.", "The hull is built from a list of measured and predicted phases of these elements, in the same method. Most of those were relaxed by a learned potential and then loosely by DFT, which in a few left the potential's cell as it was.", "In our tests the cohesive energies of 22 transition metals missed by 0.4 eV per atom on average, and a compound carries its elements' errors in proportion.", "A label such as Cu1 counts that element's sites, in the structure's order.", "The formation energy is relative to fcc Cu, diamond Ge and orthorhombic S₈.", "The relaxed crystal is itself among the listed phases, one from the Materials Project.", "r²SCAN puts Cu's and Ag's filled d levels too high, so such a compound's gap is typically 0.6 to 1.1 eV too narrow, and can close."], "caution": "Some of these results are doubtful; see the notes after them.", "values": {"formation_energy_eV_per_atom": -0.407, "energy_above_hull_meV_per_atom": 12, "cohesive_energy_eV_per_atom": 3.83, "band_gap_eV": 0.25, "gap_is_direct": true, "least_direct_gap_eV": 0.25, "density_g_per_cm3": 4.48, "volume_Å3_per_atom": 18.28, "magnetic_order": "none", "dimensions_of_bonding": 3, "is_polar": true, "nearest_neighbours_Å": {"Ge–S": 2.21, "Cu–S": 2.27}, "neighbours": {"Cu1, Cu2 and Cu3": "4 S at 2.27 to 2.31 Å [CuS₄ tetrahedron]", "Ge": "4 S (2 at 2.21, 1 at 2.34 and 1 at 2.35 Å) [GeS₄ tetrahedron, angles 106 to 115°]", "S1 and S3": "1 Ge at 2.21 Å and 3 Cu at 2.27 to 2.29 Å", "S2": "2 Cu at 2.31 Å and 2 Ge at 2.34 and 2.35 Å"}, "shortest_distances_of_other_pairs_Å": {"Cu–Ge": 3.57, "Cu–Cu": 3.65, "Ge–Ge": 3.75}, "lowest_mixture_of_other_formulas": [{"formula": "Cu5Ge2S7", "space_group": "C2", "share_of_atoms": 0.933, "formation_energy_eV_per_atom": -0.427, "structure_is_by_analogy": true}, {"formula": "GeS2", "space_group": "P2_1/c", "share_of_atoms": 0.05, "formation_energy_eV_per_atom": -0.402, "structure_is_from": "the Materials Project"}, {"formula": "Ge", "share_of_atoms": 0.017}], "energy_above_that_mixture_meV_per_atom": 12}, "measured": ["Measured on Cu2GeS3 (Cc): band gap 1.65 eV (powder, 295 K, quantum-efficiency edge).", "Measured on Cu2GeS3 (Cc): band gap 1.59 eV (exciton photoluminescence).", "Measured on Cu2GeS3 (low-temperature): density 4.46 g/cm³.", "Measured on Cu2GeS3 (tetragonal): density 4.46 g/cm³ (experimental, not X-ray).", "Measured on Cu2GeS3 (ZnS type): density 4.36 g/cm³ (directly measured, not X-ray).", "Measured on Cu2GeS3 (Cc): formation enthalpy -214 kJ/mol, or -0.369 eV per atom (by electromotive force measurements).", "Measured on Cu2GeS3 (Cc): formation enthalpy -213.7 kJ/mol, or -0.3691 eV/atom (298 K, EMF with Cu4RbCl3I2 solid electrolyte)."], "structure": {"cell": {"a": 7.46, "b": 22.419, "c": 10.493}, "sites": [["Cu", "8a", 0, 0, 0], ["Cu", "8a", 0, 0, 0.4964], ["Cu", "16b", 0.0048, 0.1687, 0.4957], ["Ge", "16b", 0.0166, 0.3321, 0.4968], ["S", "16b", 0.0001, 0.4159, 0.8758], ["S", "16b", -0.0018, 0.0827, 0.8687], ["S", "16b", 0.0027, 0.2474, 0.8731]], "relaxed_in": "r²SCAN", "before_relaxation": {"source": "a calculated one from the Materials Project", "space_group": "Fdd2", "cell": {"a": 7.503, "b": 22.517, "c": 10.628}, "sites": [["Cu", "8a", 0, 0, 0], ["Cu", "8a", 0, 0, 0.4949], ["Cu", "16b", 0.0052, 0.1671, 0.4933], ["Ge", "16b", 0.0141, 0.3313, 0.4955], ["S", "16b", 0.0007, 0.4165, 0.8732], ["S", "16b", 0.0017, 0.0824, 0.8681], ["S", "16b", 0.0029, 0.2486, 0.8712]]}}, "notes_on_the_results": {"notes": ["With a gap as narrow as this crystal's, r²SCAN can put the wrong valley lowest, as it does in Ge.", "Through its 4 S, Cu1 shares corners with 6 Cu (Cu–S–Cu 106 to 110°) and 6 Ge. Through its 4 S, Cu2 shares corners with 8 Cu (Cu–S–Cu 108 to 113°) and 4 Ge. Through its 4 S, Cu3 shares corners with 7 Cu (Cu–S–Cu 106 to 113°) and 5 Ge. Through its 4 S, Ge shares corners with 10 Cu and 2 Ge (Ge–S–Ge 106°).", "Another structure of this formula, one from the Materials Project in space group Cc, lies 3 meV per atom below the crystal, which counts as a tie, and has nearly the same volume.", "No moments survive from a start with parallel spins.", "The band gap is direct, at Γ."]}, "run_times": {"relaxation_and_ground_state": ["The learned potential PET-MAD, first guess at the structure, which DFT may not use (24 atoms): 13 s on 4 vCPUs (AMD EPYC).", "r²SCAN single point, 3 runs (24 atoms): from 22 s (32 k-points, light settings) to 57 s (24 k-points, spin-polarised) on 4 vCPUs (AMD EPYC), summing to 2.0 min.", "r²SCAN single point, 2 runs (24 atoms, 96 k-points): 20 to 22 s each on 16 vCPUs (AMD EPYC).", "r²SCAN relaxation (24 atoms, 48 k-points, 5 steps): 22 s on 16 vCPUs (AMD EPYC).", "r²SCAN single point with band energies (24 atoms, 48 k-points, bands at 74 k-points): 42 s on 16 vCPUs (AMD EPYC).", "r²SCAN single point with band energies (24 atoms, 48 k-points, bands at 4 k-points): 37 s on 4 vCPUs (AMD EPYC).", "Together these used 40 vCPU-minutes."]}}